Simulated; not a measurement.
{"formula": "TiFe2Pt", "space_group": "P4/mmm", "property": "Bader charges", "method": {"name": "r²SCAN, with Bader's analysis of the density", "program": "our DFT code", "known_error": "In our tests on over 100 crystals, our DFT code's and VASP's mean charges of an element differed by 0.01 e in the median, and by about 0.3 e at most, in perchlorates, where our DFT code's match a calculation with all the electrons."}, "notes": ["A Bader charge is not an oxidation state: in a salt it's usually smaller, and in an alloy it also counts how the atoms share the space.", "Our own script averages the atoms' charges, and gives any maximum of the density on a bond between two like atoms of a non-metal or metalloid to those atoms.", "Electrons between the atoms, as in an electride, count as an atom's unless the density has a maximum there.", "The values leave out spin–orbit coupling.", "The remaining notes are on the crystal's structure and ground state.", "r²SCAN puts the magnetic metals Cr, Fe and Co too low in energy beside many of their compounds, so one that has been made can seem unstable, most of all where that element is among its competing phases.", "r²SCAN can give a metal moments that are too large, or that the real one lacks, and can choose the wrong order."], "values": {"mean_charges_e": {"Ti": 1.41, "Fe": 0.07, "Pt": -1.55}, "mean_basin_volumes_Å3": {"Ti": 9.3, "Fe": 12.3, "Pt": 20.3}}, "structure": {"cell": {"a": 3.794, "c": 3.767}, "sites": [["Ti", "1a", 0, 0, 0], ["Fe", "2e", 0, 0.5, 0.5], ["Pt", "1c", 0.5, 0.5, 0]], "relaxed_in": "r²SCAN", "starting_structure": "a calculated one from the Alexandria database"}, "ground_state": {"method": "r²SCAN", "program": "our DFT code", "energy_above_hull_meV_per_atom": 80, "magnetic_order": "ferrimagnetic"}, "run_times": {"this_property": ["Our DFT code, r²SCAN single point with Bader charges (4 atoms, 3,920 k-points, spin-polarised): 83 s on 4 vCPUs (AMD EPYC)."]}}